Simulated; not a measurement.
{"material": "amorphous SiO₂/largely crystalline HfO₂ with an oxide layer of 50% Lu and 50% Nb", "family": "dipole layers between amorphous silica and largely crystalline hafnia", "design": {"dopant": "Nb", "codopant": "Lu", "share": 50}, "added_cations_1e14_per_cm2": {"Lu": 3.63, "Nb": 3.63}, "method": "Learned potentials made this structure. NEP89 quenched the two films, and PET-MAD relaxed them, and then, with every mass set to 25 u, melted the middle of the stack at 5000 K, held it at 3200 K for 4.5 ps, cooled it to 1400 K in 9 ps and then to 100 K, and relaxed it. r²SCAN at 500 eV (PAW, Γ point, dipole correction) then relaxed it for up to 12 steps, towards 0.12 eV/Å. Atoms tagged 0 stayed where the potentials put them, and those tagged 2 moved as one body. The undoped stacks' and crystalline oxides' values were calculated beforehand in the DFT code, with the same PAW files. A threshold shift is the vacuum step of a blank, which is the same stack with a layer of HfO₂, less this stack's.", "check_against_measurements": "This method missed its check: for six elements, differences between mean shifts were 0.32 V off, where 0.25 was allowed and predicting no change gives 0.44. That supports a large change's direction, and not its size. The other quantities are unchecked. No measured shift was compared for Lu. No measured shift was compared for Nb.", "limits": "There is no silicon channel, gate metal or fixed charge, and the layer was put at the interface by hand. The potentials have no explicit long-range electrostatics. PET-MAD's energies favour large dipoles more than r²SCAN's do, so it probably exaggerates differences between layers. The slab's free faces can set its gap. The melt's height is fixed by an assumed volume for each oxide, which the added thickness mostly repeats.", "note": "This is one small glass. Its step scatters from glass to glass by 0.6 to 1.2 V, depending on the layer, so only the mean of many is a prediction. A state's shares are as the DFT code divides it among the atoms, and another division would give other shares.", "zero_of_the_shifts": "The blank only adds HfO₂ to HfO₂, which should shift nothing, yet its vacuum step lies 0.26 ± 0.05 V from that of the stack with no layer, for an unknown cause. So the zero of these shifts is unsure by about that much, and those from the blank were mostly more negative than the measured ones.", "threshold_shift_of_all_cells_V": {"mean": 0.104, "standard_error": 0.074, "cells": 128, "mean_from_the_stack_with_no_layer": 0.369}, "r2SCAN": {"vacuum_step_hafnia_less_silica_eV": -2.477, "slab_gap_eV": 3.223, "highest_filled_state_shares": {"Si": 0.03, "O": 0.94, "Hf": 0.0, "Lu": 0.02, "Nb": 0.0}, "lowest_empty_state_shares": {"Si": 0.0, "O": 0.32, "Hf": 0.03, "Lu": 0.02, "Nb": 0.63}, "threshold_shift_V": 0.682, "largest_force_left_eV_per_angstrom": 0.103, "dopants": {"Lu": {"effective_coordination_number": 5.57, "oxygen_bond_angstrom": 2.237, "share_of_its_oxygens_on_Si": 0.14, "share_of_its_oxygens_on_Hf": 0.68}, "Nb": {"effective_coordination_number": 4.58, "oxygen_bond_angstrom": 1.92, "share_of_its_oxygens_on_Si": 0.16, "share_of_its_oxygens_on_Hf": 0.53}}, "Si_O_Si_bridges": 45, "oxygens_on_one_Si": 6, "O_O_bonds": 0}, "structure_from_the_learned_potentials": {"cell_angstrom": [10.5, 10.5, 29.0], "elements": "Si O O Si O O Si O O O O O O O O O O O Si Si O Si O O O O Si Si O O Si O O Si Si O Si O Si Si O O O O Si Si O O O O O O O Si Si O O O Si Si Si O O Si O O O Si O O O Si O O O O Hf O O O O Hf O O O O Hf O O O O O O Hf O Hf O O Hf O O O O Hf Hf Hf Hf Hf O Hf Hf Hf Hf O Hf Hf Hf O Hf O O O O Hf O Hf O O O O O O O O O O Hf O O Hf O Hf O O Lu O O O Nb Lu Lu O O O Nb O Nb O O O O O Lu O Nb O O O", "tags": "001001101000110110010000100110111011001001111000011011011100100101110101111211211112112222121222212212221121211121221122111221112212122211222112111111111111111111111111", "positions_angstrom": [[9.808, 4.388, 5.827], [6.827, 3.411, 7.621], [9.748, 6.439, 11.846], [0.954, 9.727, 6.274], [6.502, 7.398, 5.278], [4.859, 6.745, 9.716], [3.001, 4.503, 8.957], [2.878, 5.903, 8.183], [8.664, 7.454, 9.615], [0.759, 0.532, 5.289], [5.803, 4.938, 5.83], [9.678, 7.114, 7.282], [7.37, 4.45, 12.667], [4.357, 0.765, 11.342], [9.866, 4.404, 7.442], [3.009, 8.36, 9.007], [10.441, 1.966, 12.424], [4.779, 7.23, 7.116], [6.358, 0.833, 6.262], [7.963, 10.411, 10.766], [8.28, 4.0, 5.433], [10.03, 7.358, 5.719], [0.396, 3.266, 5.334], [7.738, 0.859, 7.161], [6.378, 4.45, 10.074], [0.888, 8.255, 5.593], [6.811, 3.658, 6.024], [10.034, 6.924, 10.334], [2.192, 9.968, 10.98], [4.859, 0.7, 6.979], [0.127, 4.222, 8.86], [3.006, 7.407, 11.46], [5.136, 5.735, 12.096], [3.263, 0.778, 7.413], [5.839, 3.446, 8.894], [3.208, 4.893, 10.528], [3.914, 7.117, 8.459], [10.159, 9.804, 7.296], [5.633, 1.73, 11.118], [6.037, 6.415, 6.474], [4.265, 3.652, 8.44], [0.986, 6.612, 13.815], [5.84, 1.963, 9.529], [1.65, 3.736, 8.602], [4.035, 6.217, 11.026], [0.844, 1.93, 6.139], [7.196, 6.24, 7.632], [6.655, 10.052, 5.281], [10.175, 5.834, 5.153], [2.06, 2.172, 11.011], [0.128, 5.689, 9.506], [2.39, 1.992, 6.702], [0.662, 8.074, 10.312], [2.911, 0.861, 10.589], [7.415, 8.677, 5.676], [6.81, 9.315, 10.916], [10.199, 3.205, 10.073], [3.155, 0.921, 9.0], [9.21, 0.554, 7.808], [8.287, 7.394, 8.051], [0.663, 2.945, 11.396], [6.299, 2.237, 5.418], [8.869, 8.301, 5.031], [2.222, 8.447, 10.445], [10.222, 1.77, 7.339], [8.001, 10.401, 18.397], [6.442, 1.966, 16.638], [6.094, 4.467, 11.706], [7.6, 8.695, 7.318], [8.823, 0.317, 9.414], [2.43, 9.941, 6.942], [0.116, 5.561, 12.919], [1.806, 7.964, 16.265], [6.33, 7.798, 19.973], [6.248, 5.322, 20.311], [6.256, 9.031, 23.957], [9.766, 0.608, 13.626], [8.955, 2.359, 18.477], [2.758, 9.034, 23.959], [0.838, 5.704, 18.191], [9.031, 3.542, 16.251], [9.996, 9.528, 18.573], [8.229, 2.084, 14.255], [4.502, 6.628, 21.955], [4.386, 5.05, 18.233], [2.781, 0.291, 20.358], [4.501, 2.63, 23.531], [9.754, 6.592, 23.916], [1.004, 9.353, 22.146], [2.754, 3.779, 23.969], [4.338, 7.998, 18.485], [6.252, 1.338, 23.902], [8.874, 10.094, 12.104], [2.755, 10.468, 22.426], [0.996, 1.383, 21.946], [6.256, 10.469, 22.429], [4.5, 1.378, 21.945], [9.889, 0.42, 20.226], [9.756, 10.472, 22.432], [9.756, 9.036, 23.964], [9.675, 5.488, 20.33], [4.505, 9.351, 22.14], [8.005, 1.382, 21.95], [4.506, 7.884, 23.536], [9.837, 4.13, 17.972], [7.852, 1.382, 19.796], [1.002, 2.63, 23.536], [1.832, 1.607, 16.347], [6.249, 3.779, 23.959], [0.725, 6.784, 19.858], [7.899, 6.504, 19.695], [6.117, 9.221, 18.502], [8.007, 7.885, 23.536], [4.551, 0.19, 18.231], [6.252, 5.219, 22.435], [2.753, 5.22, 22.441], [2.447, 4.346, 18.448], [0.48, 9.494, 13.999], [1.005, 7.887, 23.541], [9.752, 1.34, 23.907], [9.412, 7.915, 19.599], [0.141, 1.326, 15.379], [3.069, 2.656, 19.352], [9.754, 5.222, 22.442], [8.008, 6.631, 21.954], [1.211, 1.552, 19.871], [0.691, 3.403, 19.465], [6.223, 0.075, 20.29], [8.005, 4.105, 22.149], [8.008, 9.353, 22.144], [2.67, 5.732, 20.174], [2.755, 6.592, 23.912], [9.169, 7.236, 15.268], [2.75, 1.337, 23.897], [1.004, 4.106, 22.154], [6.258, 6.589, 23.907], [4.664, 6.473, 19.765], [6.672, 8.029, 14.385], [4.5, 4.102, 22.144], [8.002, 2.633, 23.536], [9.752, 3.782, 23.968], [4.559, 1.385, 19.816], [6.215, 2.536, 19.383], [1.0, 6.633, 21.958], [2.795, 9.204, 17.702], [5.352, 0.574, 14.216], [6.701, 4.589, 15.497], [8.034, 5.093, 18.243], [8.054, 3.957, 14.43], [6.244, 3.98, 17.505], [8.522, 1.398, 16.392], [1.333, 3.463, 17.004], [0.935, 4.392, 12.125], [6.078, 9.7, 16.487], [0.453, 8.001, 15.058], [9.658, 4.837, 13.986], [7.762, 8.422, 15.777], [9.795, 9.222, 16.671], [3.779, 2.392, 16.273], [7.355, 7.77, 17.588], [1.15, 0.586, 18.035], [3.079, 0.0, 16.006], [6.684, 9.742, 13.093], [7.088, 1.17, 11.573], [4.959, 0.837, 15.962], [1.272, 8.557, 19.08], [5.29, 3.072, 11.942], [8.191, 10.131, 14.815]]}, "structure_after_r2SCAN": {"cell_angstrom": [10.5, 10.5, 29.0], "elements": "Si O O Si O O Si O O O O O O O O O O O Si Si O Si O O O O Si Si O O Si O O Si Si O Si O Si Si O O O O Si Si O O O O O O O Si Si O O O Si Si Si O O Si O O O Si O O O Si O O O O Hf O O O O Hf O O O O Hf O O O O O O Hf O Hf O O Hf O O O O Hf Hf Hf Hf Hf O Hf Hf Hf Hf O Hf Hf Hf O Hf O O O O Hf O Hf O O O O O O O O O O Hf O O Hf O Hf O O Lu O O O Nb Lu Lu O O O Nb O Nb O O O O O Lu O Nb O O O", "tags": "001001101000110110010000100110111011001001111000011011011100100101110101111211211112112222121222212212221121211121221122111221112212122211222112111111111111111111111111", "positions_angstrom": [[9.808, 4.388, 5.827], [6.827, 3.411, 7.621], [9.753, 6.316, 11.85], [0.954, 9.727, 6.274], [6.502, 7.398, 5.278], [4.866, 6.706, 9.706], [2.998, 4.499, 8.951], [2.878, 5.903, 8.183], [8.696, 7.417, 9.616], [0.759, 0.532, 5.289], [5.803, 4.938, 5.83], [9.678, 7.114, 7.282], [7.449, 4.291, 12.578], [4.381, 0.683, 11.324], [9.866, 4.404, 7.442], [3.012, 8.346, 9.029], [10.432, 1.72, 12.244], [4.779, 7.23, 7.116], [6.358, 0.833, 6.262], [7.924, 10.296, 10.656], [8.28, 4.0, 5.433], [10.03, 7.358, 5.719], [0.396, 3.266, 5.334], [7.738, 0.859, 7.161], [6.375, 4.402, 10.066], [0.888, 8.255, 5.593], [6.811, 3.658, 6.024], [10.045, 6.848, 10.346], [2.193, 9.915, 10.998], [4.859, 0.7, 6.979], [0.129, 4.169, 8.841], [3.078, 7.382, 11.484], [5.171, 5.649, 12.088], [3.263, 0.778, 7.413], [5.831, 3.411, 8.884], [3.208, 4.87, 10.528], [3.914, 7.117, 8.459], [10.159, 9.804, 7.296], [5.665, 1.635, 11.099], [6.037, 6.415, 6.474], [4.265, 3.652, 8.44], [1.095, 6.335, 13.722], [5.834, 1.927, 9.517], [1.661, 3.712, 8.595], [4.07, 6.165, 11.024], [0.844, 1.93, 6.139], [7.196, 6.24, 7.632], [6.655, 10.052, 5.281], [10.175, 5.834, 5.153], [2.1, 2.1, 10.973], [0.136, 5.616, 9.523], [2.39, 1.992, 6.702], [0.696, 7.974, 10.374], [2.941, 0.783, 10.575], [7.415, 8.677, 5.676], [6.748, 9.216, 10.723], [10.188, 3.085, 9.987], [3.177, 0.87, 8.997], [9.21, 0.554, 7.808], [8.287, 7.394, 8.051], [0.651, 2.779, 11.293], [6.299, 2.237, 5.418], [8.869, 8.301, 5.031], [2.244, 8.389, 10.475], [10.222, 1.77, 7.339], [8.068, 10.02, 18.226], [6.562, 1.552, 16.471], [6.121, 4.374, 11.691], [7.6, 8.695, 7.318], [8.832, 0.279, 9.388], [2.43, 9.941, 6.942], [0.128, 5.358, 12.847], [1.863, 7.704, 16.149], [6.403, 7.411, 19.79], [6.323, 4.942, 20.092], [6.331, 8.658, 23.731], [9.831, 0.298, 13.41], [9.092, 1.959, 18.298], [2.832, 8.661, 23.733], [0.914, 5.327, 17.962], [9.126, 3.166, 16.07], [10.075, 9.15, 18.396], [8.317, 1.76, 14.074], [4.577, 6.256, 21.729], [4.47, 4.68, 18.027], [2.868, -0.097, 20.118], [4.576, 2.258, 23.305], [9.829, 6.22, 23.69], [1.079, 8.98, 21.92], [2.829, 3.406, 23.742], [4.407, 7.644, 18.315], [6.327, 0.965, 23.676], [8.849, 9.816, 11.935], [2.83, 10.095, 22.199], [1.071, 1.01, 21.72], [6.331, 10.096, 22.203], [4.575, 1.005, 21.719], [9.976, 0.028, 20.021], [9.83, 10.1, 22.206], [9.831, 8.663, 23.738], [9.745, 5.096, 20.1], [4.58, 8.978, 21.914], [8.079, 1.009, 21.724], [4.581, 7.512, 23.309], [9.918, 3.757, 17.778], [7.934, 1.003, 19.579], [1.077, 2.258, 23.31], [1.928, 1.245, 16.112], [6.324, 3.406, 23.732], [0.799, 6.394, 19.63], [7.97, 6.134, 19.443], [6.203, 8.827, 18.324], [8.082, 7.512, 23.31], [4.664, -0.163, 18.017], [6.327, 4.846, 22.209], [2.828, 4.847, 22.215], [2.534, 3.967, 18.225], [0.553, 9.192, 13.786], [1.08, 7.514, 23.315], [9.827, 0.967, 23.68], [9.498, 7.522, 19.385], [0.24, 0.989, 15.16], [3.164, 2.29, 19.164], [9.829, 4.85, 22.216], [8.082, 6.258, 21.728], [1.303, 1.189, 19.646], [0.813, 3.046, 19.262], [6.293, -0.304, 20.089], [8.08, 3.732, 21.923], [8.083, 8.981, 21.917], [2.743, 5.344, 19.96], [2.83, 6.219, 23.686], [9.303, 6.93, 15.178], [2.825, 0.964, 23.671], [1.078, 3.733, 21.928], [6.332, 6.216, 23.68], [4.736, 6.087, 19.548], [6.821, 7.649, 14.197], [4.575, 3.729, 21.918], [8.077, 2.26, 23.31], [9.827, 3.409, 23.742], [4.648, 1.022, 19.604], [6.307, 2.153, 19.182], [1.075, 6.261, 21.732], [2.881, 8.913, 17.582], [5.438, 0.212, 14.059], [6.766, 4.212, 15.342], [8.096, 4.684, 18.04], [8.136, 3.628, 14.277], [6.302, 3.576, 17.317], [8.656, 1.008, 16.196], [1.427, 3.074, 16.799], [0.924, 4.203, 12.036], [6.17, 9.284, 16.31], [0.544, 7.736, 14.908], [9.708, 4.595, 13.917], [7.856, 8.096, 15.612], [9.826, 9.001, 16.478], [3.907, 2.037, 16.133], [7.475, 7.39, 17.446], [1.244, 0.233, 17.82], [3.184, -0.351, 15.822], [6.738, 9.384, 12.93], [7.117, 1.036, 11.508], [5.057, 0.476, 15.806], [1.341, 8.184, 18.899], [5.333, 2.971, 11.947], [8.258, 9.799, 14.617]]}, "run_times": ["melt and quench of 2 cells with the learned potential PET-MAD, 64 runs (168 atoms): 2,389 to 7,216 s each on 4 vCPUs (AMD EPYC, Intel Xeon).", "r²SCAN relaxation, 128 runs (168 atoms): 129 to 948 s each on 16 vCPUs (AMD EPYC, Intel Xeon).", "HSE06 single point, 4 runs (168 atoms): 418 to 875 s each on 16 vCPUs (AMD EPYC, Intel Xeon)."]}